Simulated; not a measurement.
{"formula": "Co6Ni3Ir", "space_group": "P2_1/m", "property": "Mössbauer parameters", "of": {"nucleus": "193Ir"}, "method": {"name": "r²SCAN", "program": "dft", "known_error": "These runs use the DFT code's usual PAW data, as the ground state did."}, "notes": ["The hyperfine field rests on the calculated magnetic order, leaves out its orbital and dipolar parts, which can be as large, and isn't given as a value. It has hardly been tested at this nucleus, and may be several times off.", "Spin–orbit coupling is left out, which can move the gradients at and beside Ir. In our tests it moved some heavy elements' by next to nothing, and Bi's in Bi₂Se₃ by over half.", "The gradients are those of the magnetic state, whose order, uneven filling of the orbitals or slight distortion can give a site a gradient or an asymmetry that the structure's symmetry forbids.", "The remaining notes are on the crystal's structure and ground state.", "r²SCAN puts the magnetic metals Cr, Fe and Co too low in energy beside many of their compounds, so one that has been made can seem unstable, most of all where that element is among its competing phases.", "The magnetic orders were compared without spin–orbit coupling, which is strong on Ir, and can change which is lowest.", "r²SCAN can give a metal moments that are too large, or that the real one lacks, and can choose the wrong order."], "structure": {"cell": {"a": 6.646, "b": 4.057, "c": 8.727, "beta": 109.65}, "sites": [["Co", "2e", 0.0054, 0.25, 0.415], ["Co", "2e", 0.1971, 0.25, 0.2184], ["Co", "2e", 0.4065, 0.25, 0.0237], ["Co", "2e", 0.5936, 0.25, 0.321], ["Co", "2e", 0.7992, 0.25, 0.1093], ["Co", "2e", 0.7964, 0.25, 0.6167], ["Ni", "2e", 0.4052, 0.25, 0.518], ["Ni", "2e", 0.6077, 0.25, 0.8164], ["Ni", "2e", 0.9977, 0.25, 0.9198], ["Ir", "2e", 0.2054, 0.25, 0.7203]], "relaxed_in": "r²SCAN", "starting_structure": "a calculated one from the Alexandria database"}, "values": {"sites": {"Ir": {"isomer_shift_mm_per_s": 1.04, "quadrupole_splitting_mm_per_s": 0.36, "Vzz_1e21_V_per_m2": 2.32, "asymmetry": 0.14, "Vzz_axis": "towards a neighbouring Ni", "contact_hyperfine_field_T": null}}}, "ground_state": {"method": "r²SCAN", "program": "dft", "energy_above_hull_meV_per_atom": 10, "magnetic_order": "ferromagnetic"}, "notes_on_the_results": {"notes": ["The parameters are for atoms at rest. Velocities are for the γ ray of 73 keV. The splitting has the sign of eQVzz, for the ground level's tabulated quadrupole moment Q of +751 mb (Stone, IAEA, INDC(NDS)-0833, 2021).", "At Ir, a coarser mesh of k-points changes the quadrupole splitting by 0.04 mm/s.", "At Ir the calculation gives a contact hyperfine field of −84.8 T, counted as positive along the crystal's net spin moment.", "By Löwdin's projections in the DFT code, Ir's d orbitals hold 8.11 electrons, and dxy + dx²−y² − (dxz + dyz)/2 − dz² is +0.02, with z along the axis of Vzz. These counts move charge from anions to cations, so they compare only between sites with like neighbours, and to about 0.03 electron. A positive imbalance makes Vzz more positive, but uneven p orbitals, which aren't counted, often outweigh it.", "The isomer shift is against Ir metal, from the density at the nucleus by a straight line that is fitted to the measured shifts of 7 sites. So few sites make the known error itself unsure, and five of them are complex ions, which we calculated in salts of our own choice."]}, "run_times": {"this_property": ["r²SCAN single point with electric field gradients (20 atoms, 880 k-points, spin-polarised): 7.9 min on 16 vCPUs (Intel Xeon).", "r²SCAN single point with electric field gradients on a coarser k-mesh as a check (20 atoms, 384 k-points, spin-polarised): 3.6 min on 16 vCPUs (Intel Xeon).", "r²SCAN single point (20 atoms, 384 k-points, spin-polarised): 4.4 min on 16 vCPUs (Intel Xeon).", "Together these used 4.2 vCPU-hours."]}}